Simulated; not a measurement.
{"formula": "CoNi12Rh3", "space_group": "P4/mmm", "property": "plasma frequency and Fermi velocity", "method": {"name": "r²SCAN", "program": "The DFT code and BoltzTraP2 26.3.1", "known_error": "In our tests on 28 metals, its plasma frequencies missed the measured ones by 13% in the median and were mostly too high, most of all in the magnets Fe and FeSn, at 1.7 and 2.6 times the measured."}, "notes": ["The sums over the Fermi surface are at 300 K, without spin–orbit coupling. The plasma frequency is Drude's, unscreened. All electrons are taken to have one mean free path λ, which isn't calculated. Correlations that make electrons heavier are left out.", "These are the figures of the magnetic order that is given, and can change much with that order.", "The remaining notes are on the crystal's structure and ground state.", "r²SCAN puts the magnetic metals Cr, Fe and Co too low in energy beside many of their compounds, so one that has been made can seem unstable, most of all where that element is among its competing phases.", "r²SCAN can give a metal moments that are too large, or that the real one lacks, and can choose the wrong order."], "caution": "Some of these results are doubtful; see the notes after them.", "values": {"plasma_frequency_eV": 5.45, "rms_fermi_velocity_1e5_m_per_s": 3.51, "resistivity_times_mean_free_path_1e-16_ohm_m2": 7.38, "lowest_plasma_frequency_eV": 5.24, "highest_plasma_frequency_eV": 5.56, "resistivity_times_mean_free_path_along_best_axis_1e-16_ohm_m2": 7.0, "resistivity_times_mean_free_path_along_worst_axis_1e-16_ohm_m2": 8.28, "spin_polarisation_of_current_percent": 26}, "structure": {"cell": {"a": 3.578, "c": 14.145}, "sites": [["Co", "1a", 0, 0, 0], ["Ni", "1c", 0.5, 0.5, 0], ["Ni", "1d", 0.5, 0.5, 0.5], ["Ni", "2h", 0.5, 0.5, 0.2464], ["Ni", "4i", 0, 0.5, 0.1181], ["Ni", "4i", 0, 0.5, 0.3727], ["Rh", "1b", 0, 0, 0.5], ["Rh", "2g", 0, 0, 0.2451]], "relaxed_in": "r²SCAN", "starting_structure": "a calculated one from the Alexandria database"}, "ground_state": {"method": "r²SCAN", "program": "dft", "energy_above_hull_meV_per_atom": 17, "magnetic_order": "ferromagnetic"}, "notes_on_the_results": {"notes": ["The plasma frequency is 5.56 eV in the ab plane and 5.24 along c, with a root mean square of 5.45.", "The resistivity times λ is 7.00 × 10⁻¹⁶ Ω m² in the ab plane and 8.28 along c, with a harmonic mean of 7.38.", "The mean plasma frequency is 4.33 eV for the majority spin and 3.31 eV for the minority spin, which add in squares. In these sums the two spins have 0.13 and 0.91 states per eV and atom, with root-mean-square velocities of 7.79 and 2.28 × 10⁵ m/s. With one relaxation time, the current's spin polarisation is 26%, in favour of the majority spin.", "A check of the slopes at some points suggests that the interpolation makes the plasma frequency about 4% too low.", "The remaining notes are on the crystal's structure and ground state.", "The ground state leaves out spin–orbit coupling, which is strong on Rh, and can change or remove the moments, and with them the order and any gap."]}, "run_times": {"this_property": ["r²SCAN single point with band energies, 106 runs (16 atoms, 1,176 k-points, spin-polarised): from 66 s (bands at 160 k-points) to 3.1 min (bands at 234 k-points) on 16 vCPUs (Intel Xeon), summing to 3.4 h.", "BoltzTraP2, band interpolation and Boltzmann transport, 5 runs (16 atoms, 37 bands): from 25 s (56 irreducible k-points) to 51 s (1,805 irreducible k-points) on 4 vCPUs (AMD EPYC), summing to 2.6 min.", "BoltzTraP2, band interpolation and Boltzmann transport, 2 runs (16 atoms, 37 bands): 2.3 min (4,914 irreducible k-points) and 18 min (13,608 irreducible k-points) on 32 vCPUs.", "Together these used 65 vCPU-hours."]}}